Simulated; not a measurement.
{"material": "amorphous SiO₂/largely crystalline HfO₂ with an oxide layer of 50% Lu and 50% Pa", "family": "dipole layers between amorphous silica and largely crystalline hafnia", "design": {"dopant": "Lu", "codopant": "Pa", "share": 50}, "added_cations_1e14_per_cm2": {"Lu": 3.63, "Pa": 3.63}, "method": "Learned potentials made this structure. NEP89 quenched the two films, and PET-MAD relaxed them, and then, with every mass set to 25 u, melted the middle of the stack at 5000 K, held it at 3200 K for 4.5 ps, cooled it to 1400 K in 9 ps and then to 100 K, and relaxed it. r²SCAN at 500 eV (PAW, Γ point, dipole correction) then relaxed it for up to 12 steps, towards 0.12 eV/Å. Atoms tagged 0 stayed where the potentials put them, and those tagged 2 moved as one body. The undoped stacks' and crystalline oxides' values were calculated beforehand in the DFT code, with the same PAW files. A threshold shift is the vacuum step of a blank, which is the same stack with a layer of HfO₂, less this stack's.", "check_against_measurements": "This method missed its check: for six elements, differences between mean shifts were 0.32 V off, where 0.25 was allowed and predicting no change gives 0.44. That supports a large change's direction, and not its size. The other quantities are unchecked. No measured shift was compared for Lu. No measured shift was compared for Pa.", "limits": "There is no silicon channel, gate metal or fixed charge, and the layer was put at the interface by hand. The potentials have no explicit long-range electrostatics. PET-MAD's energies favour large dipoles more than r²SCAN's do, so it probably exaggerates differences between layers. The slab's free faces can set its gap. The melt's height is fixed by an assumed volume for each oxide, which the added thickness mostly repeats.", "note": "This is one small glass. Its step scatters from glass to glass by 0.6 to 1.2 V, depending on the layer, so only the mean of many is a prediction. A state's shares are as the DFT code divides it among the atoms, and another division would give other shares.", "zero_of_the_shifts": "The blank only adds HfO₂ to HfO₂, which should shift nothing, yet its vacuum step lies 0.26 ± 0.05 V from that of the stack with no layer, for an unknown cause. So the zero of these shifts is unsure by about that much, and those from the blank were mostly more negative than the measured ones.", "threshold_shift_of_all_cells_V": {"mean": 0.011, "standard_error": 0.061, "cells": 128, "mean_from_the_stack_with_no_layer": 0.276}, "r2SCAN": {"vacuum_step_hafnia_less_silica_eV": -0.623, "slab_gap_eV": 2.314, "highest_filled_state_shares": {"Si": 0.0, "O": 0.95, "Hf": 0.05, "Lu": 0.0, "Pa": 0.0}, "lowest_empty_state_shares": {"Si": 0.0, "O": 0.09, "Hf": 0.01, "Lu": 0.0, "Pa": 0.9}, "threshold_shift_V": -0.618, "largest_force_left_eV_per_angstrom": 0.106, "dopants": {"Lu": {"effective_coordination_number": 5.68, "oxygen_bond_angstrom": 2.23, "share_of_its_oxygens_on_Si": 0.48, "share_of_its_oxygens_on_Hf": 0.67}, "Pa": {"effective_coordination_number": 3.76, "oxygen_bond_angstrom": 2.076, "share_of_its_oxygens_on_Si": 0.41, "share_of_its_oxygens_on_Hf": 0.59}}, "Si_O_Si_bridges": 38, "oxygens_on_one_Si": 20, "O_O_bonds": 0}, "structure_from_the_learned_potentials": {"cell_angstrom": [10.5, 10.5, 29.0], "elements": "Si Si O O O O Si Si O Si Si Si O O Si O O O O O Si Si Si O Si Si O O Si Si O Si O O O O O Si Si O O O O O O O O O O O Si O Si O O O Si O O O Si O O O O O O O O Si Si O O O O O Hf Hf Hf O O O Hf O O O O O Hf O Hf O Hf O O O O Hf O O Hf O Hf Hf Hf O O Hf Hf O Hf O O O O O Hf O O O O O Hf Hf Hf O Hf O Hf O O O O O O Hf O O O O O Hf O Hf O O Lu Pa O O O Lu O Lu O Pa O O O O Pa O Pa O O Lu O O", "tags": "111011101000100000101010100111110001000011100110010010100101111001100101112111111212122221212121122212221112112222121112212121122211112222221121111111111111111111111111", "positions_angstrom": [[4.459, 7.422, 15.847], [8.292, 0.935, 9.171], [1.995, 5.757, 9.532], [2.651, 1.291, 7.145], [1.439, 7.41, 12.141], [9.383, 5.741, 10.746], [3.078, 7.529, 12.071], [8.625, 1.405, 6.036], [6.886, 5.577, 11.331], [2.862, 2.906, 7.076], [1.826, 6.92, 8.429], [10.411, 3.842, 5.986], [3.615, 2.675, 18.872], [6.499, 3.457, 7.309], [7.624, 4.631, 7.353], [4.256, 3.054, 6.154], [7.015, 5.874, 6.529], [8.949, 10.359, 5.613], [6.68, 5.685, 14.054], [7.37, 8.236, 5.488], [0.136, 7.895, 13.004], [3.783, 0.12, 7.183], [2.219, 4.156, 9.729], [3.461, 9.398, 6.152], [6.769, 4.762, 12.745], [7.291, 8.768, 8.694], [8.755, 1.414, 7.679], [10.075, 1.455, 12.369], [9.332, 0.113, 11.767], [3.815, 4.497, 12.402], [9.989, 9.192, 12.271], [5.026, 3.519, 19.149], [2.096, 7.242, 5.283], [6.136, 8.044, 7.804], [7.091, 1.838, 5.55], [8.647, 8.083, 16.354], [9.135, 4.276, 6.899], [0.604, 6.722, 5.77], [6.324, 7.329, 6.34], [3.176, 3.6, 8.534], [4.705, 6.028, 16.634], [0.408, 3.928, 12.575], [9.34, 0.079, 10.133], [7.843, 4.937, 8.917], [9.776, 2.42, 5.404], [7.608, 7.651, 9.86], [1.604, 8.413, 9.102], [1.421, 3.504, 6.569], [3.222, 7.095, 7.605], [8.129, 2.289, 10.038], [3.409, 7.758, 6.127], [8.639, 8.682, 7.735], [7.91, 6.064, 10.16], [4.869, 7.239, 5.618], [3.612, 8.016, 10.612], [10.0, 7.893, 5.505], [8.78, 8.806, 6.086], [3.813, 1.242, 12.86], [7.026, 10.352, 8.942], [3.975, 3.142, 16.161], [2.986, 10.397, 12.508], [3.042, 3.914, 11.119], [2.527, 10.307, 10.948], [5.224, 0.85, 6.958], [3.758, 9.966, 8.644], [6.187, 3.954, 18.089], [0.81, 3.39, 9.805], [0.204, 5.249, 5.149], [0.657, 6.54, 7.387], [2.873, 9.205, 9.764], [5.748, 2.313, 6.437], [3.49, 8.88, 13.008], [3.586, 0.631, 15.758], [6.743, 9.433, 20.109], [7.858, 2.506, 23.845], [9.657, 4.074, 18.468], [7.912, 8.239, 18.223], [2.095, 4.155, 19.58], [0.587, 7.746, 19.269], [1.23, 5.907, 20.097], [1.044, 9.568, 20.17], [2.608, 6.01, 23.839], [4.715, 2.098, 14.59], [10.299, 2.508, 23.788], [8.744, 10.172, 14.85], [7.86, 6.004, 23.84], [2.601, 9.509, 23.843], [10.253, 7.761, 21.831], [9.004, 7.757, 23.418], [0.75, 8.059, 14.517], [6.417, 9.505, 22.318], [8.891, 4.956, 16.001], [9.005, 0.754, 23.42], [7.433, 6.214, 17.791], [7.53, 4.252, 22.028], [1.119, 2.512, 20.205], [5.807, 8.18, 15.311], [3.751, 0.757, 23.418], [5.003, 0.756, 21.833], [7.532, 0.753, 22.032], [10.354, 3.6, 16.554], [5.004, 7.755, 21.831], [3.751, 7.758, 23.415], [3.754, 4.258, 23.42], [6.756, 0.727, 19.323], [5.119, 0.718, 18.107], [6.414, 3.026, 14.966], [1.168, 6.01, 22.312], [2.617, 1.936, 17.113], [7.439, 10.274, 17.44], [6.418, 6.004, 22.317], [7.531, 7.757, 22.03], [5.003, 4.256, 21.835], [10.255, 0.757, 21.832], [6.44, 6.101, 20.195], [10.3, 6.009, 23.785], [10.032, 6.699, 15.719], [3.763, 8.757, 16.575], [6.042, 2.603, 20.125], [2.281, 7.761, 22.024], [2.283, 0.76, 22.027], [0.92, 9.983, 16.273], [6.417, 2.503, 22.318], [2.27, 9.247, 15.173], [1.165, 9.51, 22.313], [9.128, 7.011, 19.451], [10.484, 0.783, 19.678], [10.295, 9.51, 23.788], [1.168, 2.509, 22.315], [2.606, 2.509, 23.844], [5.813, 8.295, 18.0], [4.097, 4.934, 19.471], [9.192, 2.017, 15.949], [0.774, 5.102, 15.419], [5.042, 9.505, 23.786], [9.005, 4.254, 23.416], [5.048, 2.505, 23.792], [5.05, 6.009, 23.791], [7.853, 9.506, 23.851], [2.282, 4.259, 22.028], [6.054, 0.495, 14.841], [5.458, 10.042, 16.602], [10.254, 4.255, 21.83], [9.562, 0.077, 16.676], [8.635, 1.405, 19.356], [3.151, 3.834, 13.761], [7.946, 1.705, 14.165], [8.142, 5.016, 19.338], [1.752, 0.052, 13.573], [9.325, 7.069, 13.552], [5.329, 3.934, 12.55], [1.44, 2.316, 13.426], [2.896, 7.748, 19.104], [2.822, 4.957, 15.717], [6.363, 8.256, 12.454], [4.683, 7.205, 19.46], [1.78, 3.983, 17.601], [7.944, 3.59, 12.776], [0.64, 1.439, 17.844], [1.4, 2.503, 15.517], [7.501, 8.709, 13.786], [7.854, 0.168, 12.456], [9.567, 3.58, 11.119], [9.677, 9.487, 18.499], [3.756, 6.117, 12.416], [6.687, 4.905, 16.078], [0.577, 7.154, 17.373], [3.159, 7.07, 14.938]]}, "structure_after_r2SCAN": {"cell_angstrom": [10.5, 10.5, 29.0], "elements": "Si Si O O O O Si Si O Si Si Si O O Si O O O O O Si Si Si O Si Si O O Si Si O Si O O O O O Si Si O O O O O O O O O O O Si O Si O O O Si O O O Si O O O O O O O O Si Si O O O O O Hf Hf Hf O O O Hf O O O O O Hf O Hf O Hf O O O O Hf O O Hf O Hf Hf Hf O O Hf Hf O Hf O O O O O Hf O O O O O Hf Hf Hf O Hf O Hf O O O O O O Hf O O O O O Hf O Hf O O Lu Pa O O O Lu O Lu O Pa O O O O Pa O Pa O O Lu O O", "tags": "111011101000100000101010100111110001000011100110010010100101111001100101112111111212122221212121122212221112112222121112212121122211112222221121111111111111111111111111", "positions_angstrom": [[4.403, 7.424, 15.687], [8.282, 0.932, 9.157], [1.991, 5.758, 9.528], [2.651, 1.291, 7.145], [1.424, 7.384, 12.04], [9.37, 5.753, 10.725], [3.062, 7.525, 12.008], [8.625, 1.405, 6.036], [6.847, 5.565, 11.245], [2.862, 2.906, 7.076], [1.826, 6.92, 8.429], [10.411, 3.842, 5.986], [3.565, 2.65, 18.752], [6.499, 3.457, 7.309], [7.624, 4.631, 7.353], [4.256, 3.054, 6.154], [7.015, 5.874, 6.529], [8.949, 10.359, 5.613], [6.626, 5.694, 13.943], [7.37, 8.236, 5.488], [0.102, 7.86, 12.88], [3.783, 0.12, 7.183], [2.184, 4.152, 9.698], [3.461, 9.398, 6.152], [6.728, 4.755, 12.651], [7.291, 8.768, 8.694], [8.755, 1.414, 7.679], [10.045, 1.469, 12.269], [9.327, 0.106, 11.688], [3.796, 4.497, 12.325], [9.971, 9.183, 12.184], [4.97, 3.503, 18.991], [2.096, 7.242, 5.283], [6.136, 8.044, 7.804], [7.091, 1.838, 5.55], [8.51, 8.006, 16.112], [9.135, 4.276, 6.899], [0.604, 6.722, 5.77], [6.324, 7.329, 6.34], [3.176, 3.6, 8.534], [4.668, 6.036, 16.483], [0.365, 3.927, 12.499], [9.37, 0.077, 10.057], [7.843, 4.937, 8.917], [9.776, 2.42, 5.404], [7.622, 7.662, 9.847], [1.578, 8.415, 9.072], [1.421, 3.504, 6.569], [3.222, 7.095, 7.605], [8.103, 2.273, 10.033], [3.409, 7.758, 6.127], [8.639, 8.682, 7.735], [7.904, 6.083, 10.133], [4.869, 7.239, 5.618], [3.608, 8.026, 10.56], [10.0, 7.893, 5.505], [8.78, 8.806, 6.086], [3.726, 1.26, 12.773], [7.026, 10.352, 8.942], [3.941, 3.125, 16.062], [2.92, 10.398, 12.437], [2.976, 3.873, 11.096], [2.446, 10.303, 10.889], [5.224, 0.85, 6.958], [3.758, 9.966, 8.644], [6.145, 3.938, 17.939], [0.768, 3.393, 9.741], [0.204, 5.249, 5.149], [0.657, 6.54, 7.387], [2.845, 9.206, 9.73], [5.748, 2.313, 6.437], [3.435, 8.891, 12.942], [3.54, 0.614, 15.635], [6.688, 9.425, 19.927], [7.807, 2.507, 23.648], [9.619, 4.076, 18.326], [7.869, 8.221, 18.01], [2.047, 4.163, 19.431], [0.53, 7.749, 19.096], [1.176, 5.91, 19.92], [1.007, 9.573, 19.969], [2.557, 6.012, 23.641], [4.675, 2.091, 14.492], [10.249, 2.51, 23.59], [8.723, 10.207, 14.741], [7.809, 6.006, 23.643], [2.55, 9.511, 23.645], [10.203, 7.763, 21.634], [8.954, 7.759, 23.22], [0.698, 8.045, 14.394], [6.367, 9.507, 22.12], [8.828, 4.928, 15.883], [8.954, 0.756, 23.222], [7.363, 6.193, 17.643], [7.48, 4.254, 21.831], [1.083, 2.501, 20.017], [5.728, 8.2, 15.143], [3.701, 0.758, 23.22], [4.953, 0.757, 21.636], [7.482, 0.755, 21.834], [10.315, 3.595, 16.425], [4.954, 7.756, 21.634], [3.701, 7.76, 23.217], [3.703, 4.259, 23.222], [6.717, 0.714, 19.15], [5.094, 0.738, 17.939], [6.371, 3.028, 14.836], [1.117, 6.012, 22.114], [2.577, 1.912, 16.983], [7.388, 10.238, 17.268], [6.367, 6.006, 22.119], [7.481, 7.758, 21.832], [4.953, 4.258, 21.637], [10.204, 0.758, 21.635], [6.365, 6.124, 20.002], [10.25, 6.011, 23.588], [9.964, 6.66, 15.545], [3.702, 8.737, 16.445], [6.007, 2.594, 19.95], [2.231, 7.763, 21.826], [2.232, 0.762, 21.829], [0.858, 9.973, 16.17], [6.366, 2.504, 22.12], [2.191, 9.229, 15.071], [1.114, 9.512, 22.115], [9.066, 6.961, 19.268], [10.457, 0.786, 19.506], [10.245, 9.512, 23.59], [1.118, 2.511, 22.117], [2.556, 2.511, 23.646], [5.762, 8.293, 17.829], [4.048, 4.932, 19.272], [9.149, 2.047, 15.793], [0.726, 5.087, 15.284], [4.992, 9.507, 23.588], [8.954, 4.256, 23.218], [4.998, 2.507, 23.594], [5.0, 6.011, 23.594], [7.802, 9.508, 23.653], [2.232, 4.26, 21.831], [6.023, 0.489, 14.703], [5.394, 10.033, 16.45], [10.204, 4.257, 21.632], [9.507, 0.128, 16.55], [8.61, 1.351, 19.1], [3.146, 3.848, 13.686], [7.902, 1.701, 14.033], [8.083, 5.012, 19.163], [1.68, 0.052, 13.486], [9.288, 7.036, 13.409], [5.304, 3.912, 12.432], [1.434, 2.322, 13.305], [2.835, 7.713, 18.906], [2.776, 4.941, 15.613], [6.358, 8.251, 12.366], [4.641, 7.221, 19.294], [1.743, 3.98, 17.459], [7.921, 3.609, 12.687], [0.574, 1.462, 17.669], [1.383, 2.501, 15.38], [7.48, 8.706, 13.711], [7.841, 0.149, 12.347], [9.539, 3.599, 11.059], [9.624, 9.428, 18.317], [3.761, 6.112, 12.32], [6.628, 4.897, 15.94], [0.491, 7.153, 17.202], [3.092, 7.05, 14.801]]}, "run_times": ["melt and quench of 2 cells with the learned potential PET-MAD, 64 runs (168 atoms): 2,762 to 5,632 s each on 4 vCPUs (AMD EPYC, Intel Xeon).", "r²SCAN relaxation, 128 runs (168 atoms): 359 to 2,607 s each on 16 vCPUs (AMD EPYC, Intel Xeon).", "HSE06 single point, 4 runs (168 atoms): 468 to 1,078 s each on 16 vCPUs (AMD EPYC, Intel Xeon)."]}